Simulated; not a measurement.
{"formula": "Ra2ScOsO6", "space_group": "Fm-3m", "property": "band gap", "method": {"name": "HSE06, without phonons or spin–orbit coupling", "program": "dft", "known_error": "In our one test on a magnet of a 4d or 5d metal HSE06's gap was about 2 eV wider than the measured one, and in 44 magnetic insulators of 3d metals it missed by 0.7 eV on average."}, "notes": ["Whether the gap is direct is judged in the zone of the magnetic cell, which is twice as large as the crystal's primitive cell and folds its bands.", "Spin–orbit coupling, which is left out, may change this gap.", "The remaining notes are on the crystal's structure and ground state.", "Nearly all the compounds of Ra from which the hull is built are copies of like elements' compounds, so a missing competing phase is likelier than usual.", "The magnetic orders were compared without spin–orbit coupling, which is strong on Os, and can change which is lowest.", "r²SCAN can choose the wrong magnetic order, or give one to a crystal that really has none."], "caution": "Some of these results are doubtful; see the notes after them.", "structure": {"cell": {"a": 8.257}, "sites": [["Ra", "8c", 0.25, 0.25, 0.25], ["Sc", "4a", 0, 0, 0], ["Os", "4b", 0.5, 0.5, 0.5], ["O", "24e", 0.2592, 0, 0]], "relaxed_in": "r²SCAN", "starting_structure": "a guess, made by putting other elements into another crystal's structure, with its cell estimated from like compounds, by learned potentials and a fit to DFT's volumes"}, "values": {"band_gap_eV": 1.77, "gap_type": "indirect", "least_direct_gap_eV": 1.95, "band_gap_with_spin_orbit_eV": null}, "ground_state": {"method": "r²SCAN", "program": "dft", "energy_above_hull_meV_per_atom": 0, "band_gap_eV": 0.58, "band_gap_with_spin_orbit_eV": 0.61, "magnetic_order": "antiferromagnetic"}, "notes_on_the_results": {"notes": ["HSE06 can hold up moments and open a false gap in a compound of a 4d or 5d metal that is really a metal, as many ruthenates and molybdates are.", "HSE06 with spin–orbit coupling isn't set up here for magnets. The change that the coupling makes in r²SCAN would leave a gap of 1.80 eV, but what it does to this partly filled shell there needn't hold in HSE06."]}, "run_times": {"this_property": ["HSE06 single point with band energies (20 atoms, 3×3×3 k-mesh, bands at 6 k-points, spin-polarised): 56 s on 32 vCPUs (Intel Xeon)."]}}